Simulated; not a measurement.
{"property": "XPS core-level shifts at a defect", "host": "monoclinic HfO₂", "formula": "HfO2", "space_group": "P2_1/c", "defect": "Si on a site of Hf next to an interstitial Cu", "symbol": "Si_Hf–Cu_i(+3)", "charge": 3, "series": ["Core-level shifts of Si in monoclinic HfO₂", "Core-level shifts of the host's atoms around a guest on a site of Hf next to an interstitial Cu in monoclinic HfO₂"], "method": "Every value is calculated by DFT, and not measured, in the plane-wave PAW program VASP 6.6.1. The cell has 144 sites, on a lattice from r²SCAN in our DFT code, with one mean-value k-point, a cutoff of 410 eV, a finer grid for the density than usual and the PAW files Cu, Hf_sv_GW, O and Si_GW. The start is the lowest state of this charge in an earlier search of many sites, shapes and spins, in r²SCAN and HSE06. Its relaxation is in the meta-GGA r²SCAN, as a closed shell. That state's bonds, charges and core levels are used to choose at most three atoms, within 5.5 Å of the defect. On that structure, r²SCAN, the screened hybrid HSE06 and the GGA PBEsol give each one's binding energy as the difference of two total energies (ΔSCF), without and with a whole core hole. Its electron leaves the cell, the valence electrons relax, and the atoms and the other core electrons are held. The hole has no spin, and there is no spin–orbit coupling. Such an energy holds a constant of the PAW file, so only its shift is given, from a reference in the same supercell. Our own code aligns each cell with the perfect one by its far atoms' core levels, and takes out the potential of a charged defect's images, as Kumagai and Oba's point charges (Phys. Rev. B 89, 195205) in the crystal's calculated static permittivity. Bader charges are from critic2, with the smooth valence density summed in the whole density's basins, so they can differ from all-electron ones. The warm-ups start from neutral atoms' density, which in a charged cell draws a harmless warning from VASP's mixer (BRMIX).", "definitions": "A positive shift is to a higher binding energy. It's that between two peaks of one sample, with one Fermi level, in the limit of few defects. A defect that moves the Fermi level also moves all the peaks together, which isn't counted. A charged defect's own potential is counted, with no screening by free carriers or by a nearby defect of the other sign. The initial-state part is from the Kohn–Sham core level in the ground state, and the screening part is the rest, which is negative where the electrons screen the hole better than at the reference. The final state is the one that an SCF with a closed shell reached, and there are no satellites, widths or intensities. Few atoms lie beside a dilute defect, so a shift doesn't show that its peak could be seen. A small v is a vacancy.", "lab_check": "This method missed its lab check, whose mark was a mean miss of 25%. On 36 shifts of a host's atom with one or two known bonds changed, r²SCAN's mean miss was 0.63 eV, or 56% of the measured shifts' mean size (59% in HSE06 and 52% in PBEsol). Of the 34 that were measured at 0.3 eV or more, it gave 33 the right sign and 1 almost no shift, but it gave the smaller shift of Si–H in silicon the wrong sign. All are lines of O, C, Si, Ge or As, so no metal's line was checked, and none was measured at a lone defect in a bulk crystal. They are of the same bond at a surface, at an interface or in a film, where its strain, screening and charge differ. Our shift was too large in 13 of the 14 where our defect was charged (mostly O–H), and too small in 15 of the 22 where it was neutral. On 6 shifts between two forms of a guest, mostly in heavily doped or implanted samples, r²SCAN's mean miss was 2.55 eV (89%), with every sign right. Most of that miss is from two shifts in SiO₂ between forms of opposite charge, which it made about 2.5 times too large.", "known_error": "In our tests in r²SCAN, a cell about twice as large moved 35 shifts at 16 charged defects by a mean 0.02 eV (1.5% of their mean size) and at most 0.08, and 12 shifts at 6 neutral ones by a mean 0.04 eV (6%) and at most 0.15, at a deep defect in silicon. A cutoff of 600 eV with harder PAW files for the light elements moved 20 shifts by a mean 0.01 eV (0.7%). Like atoms' core levels in the perfect cells differ by up to 0.04 eV, and mostly by under 0.01, so a shift of under 0.1 eV means little. Searching 61 defects again, with three times the random moves, found a lower state at 7 of their 183 stable charges (4%).", "notes": ["In our tests on a few gas molecules, the frozen core of this PAW file for Si made Si 2p shifts about 10% larger than all-electron ΔSCF's in PySCF with bonds to F or Cl, and about 20% with bonds to O."], "lines": [{"line": "Si 2p", "atom": "Si1", "which": "the defect's own Si", "neighbours_in_r²SCAN": "5 O at 1.65 to 1.86 Å and 1 Cu at 2.55 Å", "Bader_charge_in_r²SCAN_e": 3.19, "against": "the line of Si_Hf(0) in the same crystal", "shift_eV": {"r²SCAN": 0.91, "HSE06": 0.96, "PBEsol": 0.84}, "agreement_between_methods": "The three methods agree on the sign. They span 0.12 eV, or 13% of their mean size.", "parts_in_r²SCAN_eV": {"initial_state": 1.09, "screening": -0.18}, "alignment_and_images_included_in_r²SCAN_eV": 0.63, "reference_sites_in_r²SCAN": [{"neighbours": "4 O at 1.65 to 1.73 Å", "Bader_charge_e": 3.17}]}, {"line": "Cu 2p", "atom": "Cu2", "which": "the defect's own Cu", "neighbours_in_r²SCAN": "5 O at 1.82 to 2.35 Å, 1 Si at 2.55 Å and 1 Hf at 2.73 Å", "Bader_charge_in_r²SCAN_e": 1.18, "against": "the line of Cu_Hf(-3) in the same crystal", "no_value": {"r²SCAN": "With the core hole, the far atoms feel about half of the usual charge or less, by a rough test of ours. So unless a filled defect level is only polarised, the valence band may have given the defect much of an electron, leaving a hole spread over the cell, whose energy this cell can't give."}}, {"line": "O 1s", "atom": "O7", "which": "the O whose bonds the defect changes most, or one of several such, which is on or near a site of its own, 1.8 Å from the nearest part of the defect", "neighbours_in_r²SCAN": "1 Cu at 1.82 Å, 1 Si at 1.86 Å and 2 Hf at 2.43 to 2.52 Å", "Bader_charge_in_r²SCAN_e": -1.26, "against": "the line of O on the same kind of site in the perfect crystal", "note": "With the hole the lowest empty level lies only 0.12 eV in r²SCAN and 0.10 eV in PBEsol above the highest filled one, at this k-point, and the far atoms feel only part of the charge that they do of a hole in the perfect crystal (71% in r²SCAN and 68% in PBEsol). So some charge may have fallen towards that hole, or another final state may lie close by, and this shift is less sure.", "shift_eV": {"r²SCAN": 1.72, "HSE06": 1.91, "PBEsol": 1.6}, "shift_from_the_mean_line_of_all_its_sites_eV": {"r²SCAN": 1.47, "HSE06": 1.65, "PBEsol": 1.36}, "agreement_between_methods": "The three methods agree on the sign. They span 0.31 eV, or 18% of their mean size.", "parts_in_r²SCAN_eV": {"initial_state": 2.37, "screening": -0.65}, "alignment_and_images_included_in_r²SCAN_eV": 0.57, "reference_sites_in_r²SCAN": [{"share": 0.5, "neighbours": "4 Hf at 2.14 to 2.25 Å", "Bader_charge_e": -1.36, "shift_from_the_mean_eV": 0.24}, {"is_this_atom's": true, "share": 0.5, "neighbours": "3 Hf at 2.04 to 2.14 Å", "Bader_charge_e": -1.3, "shift_from_the_mean_eV": -0.24}]}], "structure_in_r²SCAN": {"shape": "One Si lies 0.69 Å from a 7-fold site of Hf, with 5 O at 1.65 to 1.86 Å and 1 Cu at 2.55 Å. One Cu lies between the sites, with 5 O at 1.82 to 2.35 Å, 1 Si at 2.55 Å and 1 Hf at 2.73 Å. Those two atoms are 2.55 Å apart.", "largest_force_eV_per_Å": 0.03, "triplet_above_the_closed_shell_at_this_structure_and_k_point_eV": 1.14, "nearest_and_most_shifted_atoms": {"columns": "atom, x, y and z (Å from the defect's middle), Bader charge (e), and initial-state shift (eV; Cu 2p, Hf 4f, O 1s and Si 2p) from its own site in the perfect crystal, or for one of the defect's own atoms from its reference", "rows": ["Si1 -0.675 -0.169 1.071 +3.19 +1.09", "Cu2 0.675 0.169 -1.071 +1.18 +8.35", "O3 0.050 -0.756 2.438 -1.46 +1.22", "O4 -2.058 -1.185 1.283 -1.49 +0.99", "O5 -1.616 1.209 1.556 -1.49 +1.03", "O6 0.742 0.868 0.637 -1.29 +2.32", "O7 0.160 -1.307 -0.147 -1.26 +2.37", "O8 1.369 1.658 -1.878 -1.18 +1.98", "O9 0.858 -0.696 -2.697 -1.18 +1.88", "O10 -1.377 1.305 -1.142 -1.33 +0.14", "Hf11 2.819 0.277 -2.750 +2.64 +0.74", "O12 3.258 -1.178 -1.253 -1.36 +0.67", "Hf13 -0.431 -2.362 -2.260 +2.65 +0.60", "Hf14 1.861 0.275 2.642 +2.66 +0.67", "Hf15 -1.158 -2.396 3.054 +2.67 +0.56", "Hf16 2.228 2.561 -0.058 +2.67 +1.02"]}, "references": {"Cu_Hf(-3)": "One Cu lies 0.73 Å from a 7-fold site of Hf, with 4 O at 1.96 to 2.48 Å.", "Si_Hf(0)": "One Si lies 0.52 Å from a 7-fold site of Hf, with 4 O at 1.65 to 1.73 Å."}, "primitive_cell_Å": ["5.1136 0.0000 -0.0068", "0.0000 5.1816 0.0000", "-0.8647 0.0000 5.2237"], "supercell_matrix": [[-1, 2, -1], [1, 2, 1], [2, -1, -1]], "nearest_image_Å": 12.4}, "run_times": ["r²SCAN relaxation in VASP, with core levels and a triplet's single point, 3 runs (144 to 145 atoms): 1,021 to 3,014 s each on 16 vCPUs (AMD EPYC, Intel Xeon).", "r²SCAN relaxation of the perfect cell in VASP, with core levels (144 atoms): 401 s on 16 vCPUs (AMD EPYC).", "r²SCAN single point in VASP, and its Bader charges in critic2, 4 runs (144 to 145 atoms): 394 to 941 s each on 16 vCPUs (AMD EPYC, Intel Xeon).", "r²SCAN single points without a core hole and with each, in VASP, from a semilocal warm-up, 4 runs (144 to 145 atoms): 332 to 1,867 s each on 16 vCPUs (AMD EPYC, Intel Xeon).", "HSE06 single point without a core hole, in VASP, from a semilocal warm-up, 3 runs (144 to 145 atoms): 1,545 to 1,905 s each on 16 vCPUs (AMD EPYC, Intel Xeon).", "HSE06 single point with a core hole, in VASP, from a semilocal warm-up, 5 runs (144 to 145 atoms): 1,078 to 14,707 s each on 16 vCPUs (AMD EPYC, Intel Xeon).", "PBEsol single points without a core hole and with each, in VASP, from a semilocal warm-up, 3 runs (144 to 145 atoms): 305 to 842 s each on 16 vCPUs (AMD EPYC).", "PBEsol single point without a core hole, in VASP, from a semilocal warm-up (144 atoms): 178 s on 16 vCPUs (AMD EPYC)."]}